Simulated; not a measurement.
{"formula": "Ca2Mo3O8", "space_group": "P-1", "property": "magnetic ground state among collinear orders", "method": {"name": "r²SCAN+U (U = 2.7 eV on Mo)", "program": "dft", "known_error": "On oxides and halides with a U in our tests, it told rightly whether a magnet has a net moment or is an antiferromagnet in 158 of 184, missed measured ordered moments by 0.3 μB on average, and gave an order to 10 of 11 that really have none. Its competing phases and elements may have used any of our builds. Put on one zero, their energies agreed within 0.13 meV per atom in nine of ten, but about one magnetic run in fifty ended in another state."}, "notes": ["The moments are spins alone, and a site's is that within a sphere whose radius is about 0.4 of its atom's shortest bond. That holds only a third to three quarters of a 4d or 5d ion's spin.", "A label such as Mo1 counts that element's sites, in the structure's order.", "The gap in r²SCAN+U may be too narrow, but a U on Mo or W can also open a gap in a crystal that is really a metal.", "With a U, an order of the d orbitals can distort a crystal far more than it really does."], "caution": "Some of these results are doubtful; see the notes after them.", "structure": {"cell": {"a": 5.213, "b": 6.393, "c": 6.441, "alpha": 119.61, "beta": 107.75, "gamma": 90.31}, "sites": [["Ca", "2i", 0.1584, 0.7231, 0.4442], ["Mo", "1a", 0, 0, 0], ["Mo", "2i", 0.4926, 0.2627, 0.0075], ["O", "2i", 0.0988, 0.1048, 0.7779], ["O", "2i", 0.0991, 0.6765, 0.7897], ["O", "2i", 0.424, 0.0933, 0.2051], ["O", "2i", 0.438, 0.5913, 0.202]], "relaxed_in": "r²SCAN+U (U = 2.7 eV on Mo)", "starting_structure": "a calculated one from the Alexandria database"}, "values": {"magnetic_order": "ferrimagnetic", "kind_of_order_is_decided_in_this_method": true, "net_moment_μB_per_formula_unit": 2.0, "magnetisation_T": 0.13, "site_moments_μB": {"Mo1": -1.08, "Mo2": 1.03}, "list_of_orders": [{"order": "spins opposed in none of the Mo2–Mo2 pairs at 3.08 Å, all of the Mo1–Mo2 pairs at 3.11 Å, all at 3.13 Å and none at 5.42 Å", "energy_meV_per_magnetic_atom": -11.3}, {"order": "the ground state's order (spins opposed in none of the Mo2–Mo2 pairs at 3.08 Å, all of the Mo1–Mo2 pairs at 3.11 Å, all at 3.13 Å and all at 5.42 Å)", "energy_meV_per_magnetic_atom": -11.2}, {"order": "spins opposed in none of the Mo2–Mo2 pairs at 3.08 Å, all of the Mo1–Mo2 pairs at 3.11 Å, none at 3.13 Å and none at 5.42 Å", "energy_meV_per_magnetic_atom": -11.0}, {"order": "spins opposed in all of the Mo2–Mo2 pairs at 3.08 Å, all of the Mo1–Mo2 pairs at 3.11 Å, all at 3.13 Å and none at 5.42 Å", "energy_meV_per_magnetic_atom": -2.3}, {"order": "parallel spins", "energy_meV_per_magnetic_atom": 0}]}, "ground_state": {"method": "r²SCAN+U", "program": "dft", "energy_above_hull_meV_per_atom": 46}, "notes_on_the_results": {"notes": ["By their coarse meshes of k-points, the list's energies can be several meV off.", "The crystal's relaxation began in space group C2/m with 13 atoms in the primitive cell, and didn't keep that symmetry.", "Learned potentials relaxed some other structures of this formula and put them higher, and DFT didn't calculate them, so one may still be lower.", "Spins are opposed in all of the Mo1–Mo2 pairs at 3.04 Å and in none of the Mo2–Mo2 pairs at 3.08 Å.", "This is the lowest state found from 18 collinear starts. The list's distances and energies, per Mo, are from rougher runs with fewer k-points, on the structure relaxed from parallel spins. With the two compared states relaxed and with the full k-points, this state lies 24 meV per Mo below parallel spins. The order that is lowest in the list has no final run to set against this one, so the pattern of the opposed spins is in doubt. The list leaves out further states, from −10.9 up.", "This order ends lower than in the list, after a relaxation that strains the crystal by up to 1.7%.", "The electrons with a U may settle in several states, and this is the lowest that a search found in this cell. The orbitals with a U have less symmetry than the starting structure, and the atoms were free to follow.", "A U works against bonds between atoms of Mo or W, and favours moments in their place. In our tests the U stretched the Mo–Mo pairs of four halides 0.6 to 0.7 Å beyond their measured lengths, which r²SCAN alone missed by 0.2 to 0.3. It stretched two other crystals' by 0.2, and left several as they were. In this crystal, atoms of Mo or W have moments, and their polyhedra share edges or faces. Not all such neighbours really bond. But if these do, their moments, their couplings and the gap may be false, and a form with shorter bonds may be more stable. An oxide may also seem much more stable than it is: of 36 with such moments, the U lowered the energy above the hull in 28, and by over 100 meV per atom in 11."]}}